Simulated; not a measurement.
{"material": "amorphous In₁₁Sn₇Se₈₂", "nominal_atomic_percent": {"In": 11.0, "Se": 82.0, "Sn": 7.0}, "how_its_cells_were_made": "A learned potential (a NEP) cooled 6 melts of about 100 atoms (starting temperature 1200 K) at 0.7 K/ps, under 0.3 GPa, and another, PET-MAD, annealed them. VASP, in r²SCAN+rVV10 without spin, then relaxed each glass's atoms and volume at 0 K. The melts were cooled under a load, which was chosen to bring six trial glasses near their measured densities. So fast a quench leaves more disorder than a real glass has, and the composition may really crystallise or unmix.", "cell": "Number 6 of 6. One cell's values scatter about the glass's.", "atoms_in_the_cell": {"In": 10, "Se": 80, "Sn": 7}, "structure": {"method": "A learned potential's quench, last relaxed in r²SCAN+rVV10 by our DFT code.", "cubic_cell_side_angstrom": 14.324, "positions_angstrom": {"In": [[3.83, 11.2, 8.75], [3.13, 13.87, 12.84], [7.0, 3.98, 1.39], [5.32, 7.39, 7.75], [4.49, 2.38, 3.66], [7.34, 5.23, 5.01], [13.43, 1.69, 1.12], [13.11, 12.22, 0.73], [4.34, 6.37, 3.9], [2.33, 7.98, 9.92]], "Se": [[13.67, 10.48, 13.17], [11.09, 11.47, 5.69], [6.38, 11.18, 9.21], [13.81, 11.77, 11.19], [6.7, 6.56, 2.83], [0.25, 3.32, 10.51], [1.6, 6.15, 12.7], [7.08, 0.29, 8.39], [7.52, 10.41, 2.76], [4.23, 3.3, 13.05], [8.6, 4.62, 7.21], [7.46, 8.19, 6.44], [11.5, 0.84, 9.61], [14.0, 4.13, 1.77], [8.68, 8.6, 10.29], [3.28, 10.11, 11.18], [12.68, 8.03, 7.22], [7.46, 1.4, 0.43], [10.92, 6.63, 7.87], [0.44, 13.91, 1.75], [4.81, 5.32, 6.22], [7.18, 12.76, 2.93], [12.05, 7.16, 0.96], [13.26, 14.0, 8.57], [13.24, 3.68, 5.43], [10.49, 13.9, 12.91], [10.63, 13.05, 0.79], [3.02, 5.49, 9.47], [10.2, 10.28, 11.03], [11.76, 0.64, 4.84], [11.99, 3.48, 12.67], [2.28, 9.13, 0.49], [4.91, 0.24, 11.08], [13.69, 10.13, 9.45], [10.35, 1.9, 7.87], [11.42, 6.66, 11.51], [12.41, 12.76, 4.23], [4.36, 8.91, 1.53], [13.57, 7.21, 5.19], [9.13, 4.92, 0.19], [5.9, 11.88, 13.86], [6.48, 9.65, 13.47], [2.06, 12.93, 7.96], [2.8, 4.34, 3.08], [0.66, 10.46, 5.64], [2.82, 1.85, 0.07], [9.14, 7.03, 12.01], [5.73, 6.92, 10.26], [3.54, 0.92, 5.58], [0.18, 7.47, 11.33], [9.83, 11.78, 9.3], [8.41, 13.05, 12.19], [0.9, 4.71, 8.71], [12.89, 10.28, 2.55], [13.26, 1.51, 12.84], [8.51, 2.67, 11.29], [1.22, 7.0, 0.53], [11.49, 5.21, 9.67], [13.8, 1.41, 5.71], [10.07, 8.09, 1.73], [1.85, 12.58, 5.64], [4.26, 0.81, 1.61], [10.85, 2.05, 1.78], [0.78, 10.14, 3.32], [4.86, 4.92, 0.26], [3.83, 8.98, 3.95], [3.63, 12.03, 0.22], [2.17, 1.94, 10.51], [1.3, 14.1, 11.02], [7.07, 2.82, 3.77], [8.95, 0.24, 6.96], [5.66, 12.0, 6.03], [6.87, 4.03, 8.66], [10.38, 7.66, 4.02], [10.28, 5.3, 4.07], [5.86, 2.15, 7.66], [5.04, 12.79, 3.85], [2.38, 2.47, 6.98], [1.45, 6.73, 5.85], [3.21, 8.94, 7.51]], "Sn": [[6.26, 9.77, 4.91], [7.02, 0.91, 12.27], [5.85, 9.41, 10.97], [11.46, 4.68, 1.68], [1.46, 4.22, 5.36], [9.72, 2.48, 13.62], [12.09, 11.71, 8.08]]}}, "density": {"method": "The volume that VASP's r²SCAN+rVV10 gave after the learned potential's quench.", "known_error": "It was about 4% under the measured density in 32 chalcogenide glasses and films.", "g_per_cm3": 4.69}, "thermal_conductivity": {"method": "Calculated by the harmonic theory of Allen and Feldman, in r²SCAN+rVV10 without spin, by our plane-wave PAW DFT code. That relaxed the cell's atoms again at its volume, to 0.003 eV/Å, and found its force constants by perturbation theory, at 300 eV and Γ. They were interpolated to 4×4×4 wavevectors. The long-ranged forces of the Born charges are left out in this cell, where the filled and empty levels at that k-point, which may be a defect's, lie within 0.5 eV, and the levels there are smeared by 0.05 eV. A mode's diffusivity sums its couplings to the others by the heat flux, and we gave that sum's delta function a Gaussian's standard deviation of 0.36 meV, which is four spacings of the lower half of the modes. The modes have Bose–Einstein statistics, and the structure is frozen at every temperature. Anharmonicity, the long free paths of sound waves, any electrons' heat and a film's interfaces are left out.", "known_error": "It usually reads low, and it failed its check on changes. For about 35 chalcogenide glasses and films at room temperature, it gave a median of about 0.75 of the measured value, and 0.6 to 1.15 for eight in ten. Most bulk selenides read about 0.7, as did Ge₂Sb₂Te₅, the best-measured film, while one laboratory's films and two Te-rich glasses mostly read high. It followed the changes among bulk Ge–Ga–Se glasses, but among like tellurides it did worse than assuming none. Other temperatures are unchecked, and many such glasses soften or crystallise below 600 K.", "at_300_k_w_per_m_k": 0.129, "along_x_y_and_z_at_300_k_w_per_m_k": [0.135, 0.13, 0.123], "by_temperature_w_per_m_k": {"100 K": 0.119, "150 K": 0.125, "200 K": 0.128, "250 K": 0.129, "300 K": 0.129, "400 K": 0.13, "500 K": 0.131, "600 K": 0.131}}, "run_times": ["r²SCAN+rVV10 relaxation, perturbation theory and Allen–Feldman sums in our DFT code (97 atoms): 1,106 s on 16 vCPUs (AMD EPYC)."]}